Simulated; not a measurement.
{"fragment": "CuCp", "formula": "CuC5H5", "abbreviations": {"Cp": "cyclopentadienyl, C5H5"}, "face": "η₂-CuAl(001)", "about": "Part of a network of reactions for the thermal atomic layer deposition of CuAl on itself. The slab was cut from the crystal at rev-vdW-DF2's lattice (a = 12.064, b = 4.085, c = 6.914 Å), and is 11.3 Å thick, with its lowest 70% of atoms held and Al and Cu outermost. That cell is monoclinic, with β = 124.9°. In rev-vdW-DF2 it had the lowest surface energy of 43 endings of 6 low-index faces that aren't polar, each in its smallest cell, at chemical potentials midway between those of the film's equilibria with its two neighbouring solids. In rev-vdW-DF2's tests of this slab with Cl, CO and an adatom, a finer k-mesh than the energies' moved an energy of adsorption by up to 0.02 eV (1.6%), a wider cell (where the site was the same) by 0.01 eV (1.1%), and more held layers by 0.05 eV (3.6%), where the percentages are of those energies' mean size. The film is taken to be this form of the crystal, though it may grow in another, or be amorphous.", "method": "Plane-wave PAW DFT. rev-vdW-DF2 made the structures and vibrations, from starts that learned potentials proposed, and r²SCAN+rVV10, optB88-vdW and RPBE are single points on those structures. optB88-vdW is close kin to rev-vdW-DF2, so their agreement shows little, and RPBE has no dispersion, so it binds large fragments too weakly. A star marks what is adsorbed. Each fragment is alone in its cell on a clean face, where a film that grows is crowded and rough. Energies are electronic, with no zero-point energy unless they say so. The slab is Al60Cu55, with its lowest 80 atoms held, in a cell of 1.23 nm² by 27.5 Å, with a dipole correction. Its k-mesh is 2×2 shifted for structures and 3×3 shifted for energies, which are extrapolated from a Gaussian smearing of 0.2 eV. Each energy had a search for lower electronic states. rev-vdW-DF2's also tested for a magnet, and the other methods have spin only where it found one. Free molecules and solids were relaxed in rev-vdW-DF2 too, in cells and meshes of their own, and each method has one cutoff for them and the slab. Atoms count as bonded within 1.22 times the sum of their covalent radii plus 0.1 Å, and hollows of different stacking aren't told apart. Wavenumbers are with the slab held still, so by the reduced mass the stretch of a bond to one of its atoms is too low, by up to about half where that atom is much the lighter.", "search": "The learned potential PET-MAD relaxed 112 starts, which were made by docking it at random sites. It then tried 96 changes to the lowest. Another learned potential relaxed 144 more starts. DFT relaxed 5 of the proposed structures.", "known_errors": ["Against 9 binding energies of H, O and small molecules on Ru, Rh and Ir, derived from measurements, the mean absolute error was 0.33 eV (29% of the mean size) in rev-vdW-DF2, 0.49 (43%) in r²SCAN+rVV10, 0.33 (29%) in optB88-vdW and 0.29 (25%) in RPBE. In rev-vdW-DF2, all of them were too strong. RPBE's error is mostly that of NH₃ and two alkanes, which it binds too weakly or not at all. In rev-vdW-DF2, 7 differences between them of over 0.2 eV (0.61 on average) were 25% off, and 100% had the right sign. So rev-vdW-DF2 missed our pass mark (0.2 eV and 25%, with differences under 50% off and 85% right in sign). Trends between faces are barely tested. No measured case had a halogen, a precursor or a large ligand, or was on Mo or a compound.", "In all 26 whole reactions that were checked against tabulated enthalpies (of metal halides, carbonyls and RuO₄), all four methods put the way from the gaseous precursor to the film too far uphill, by a mean 1.6 to 1.9 eV a molecule (47% to 57% of the mean size). Their spread doesn't show this error, and how it's shared among the steps is unknown.", "A random 75 early fragments were searched again, about three times as hard and from another seed. In rev-vdW-DF2 that found a state over 0.1 eV lower (3% of a mean formation energy) in 6 of them, by at most 0.8 eV. The larger ones among them had had about 50 to 65 starts on PET-MAD, where later ones have 112."], "formation_energy_eV": {"reaction": "Cu(solid) + 5 CH4(g) → Cu(Cp)* + 7.5 H2(g)", "rev-vdW-DF2": 5.27, "r²SCAN+rVV10": 5.9, "optB88-vdW": 5.23, "RPBE": 6.39, "range": "1.16 eV, 20% of their mean size (0.67 eV without RPBE)", "signs": "agree"}, "in_rev-vdW-DF2": {"bonded": "Cu to 3 Al and 2 Cu", "bonds_to_the_slab_Å": {"Cu1–Cu(s)": [2.53, 2.54], "Cu1–Al(s)": [2.55, 2.55, 2.79]}, "own_bonds_Å": {"Cu1–C2": 2.27, "Cu1–C4": 2.28, "C2–C4": 1.42, "Cu1–C6": 2.22, "C4–C6": 1.42, "Cu1–C8": 2.19, "C6–C8": 1.43, "Cu1–C10": 2.22, "C2–C10": 1.42, "C8–C10": 1.43}, "bader_charge_e": -0.54, "bader_charges_e": {"Cu1": -0.2, "C2": -0.09, "C4": -0.09, "C6": -0.12, "C8": -0.17, "C10": -0.12}, "work_function_eV": {"clean": 4.09, "with_it": 3.84}, "d_band_centre_of_the_bonded_atoms_when_clean_eV": -3.59, "largest_move_of_a_slab_atom_Å": 0.19, "wavenumbers_cm-1": "33 37 49 84 97 121 183 196 291 574 584 763 771 784 820 822 856 868 985 989 1033 1042 1105 1238 1315 1320 1405 1406 3110 3130 3135 3143 3155", "poses_and_their_eV_above_it_on_the_structures_mesh": [["Cu to 3 Al and 2 Cu", 0.0], ["Cu to 3 Al and 2 Cu; C to 1 Al", 0.02], ["Cu to 3 Al and 2 Cu", 0.03], ["Cu to 3 Al and 2 Cu; C to 1 Al", 0.07]], "structure_Å": "Cu1 0.00 0.00 1.33; C2 0.34 -0.78 3.44; H3 0.44 -1.84 3.67; C4 -0.87 -0.04 3.44; H5 -1.86 -0.43 3.66; C6 -0.57 1.29 3.04; H7 -1.28 2.12 2.97; C8 0.84 1.38 2.81; H9 1.40 2.30 2.65; C10 1.40 0.09 3.05; H11 2.46 -0.17 2.99; Cu(s) 0.04 0.07 -1.20; Al(s) 1.23 2.08 -0.05; Cu(s) -1.09 -1.85 -0.03; Al(s) 1.40 -1.67 0.02; Al(s) -2.14 0.42 0.01"}, "run_times": ["a search for a fragment's poses with the learned potential PET-MAD (126 atoms): 1,090 s on 16 vCPUs (AMD EPYC).", "relaxations with a learned potential, and not DFT (126 atoms): 24 s on one shared H100.", "rev-vdW-DF2 relaxation of a slab, 6 runs (115 to 126 atoms): 109 to 480 s each on 16 vCPUs (AMD EPYC, Intel Xeon).", "rev-vdW-DF2 single point on a slab, with a search for lower electronic states, 4 runs (115 to 126 atoms): 61 to 1,266 s each on 16 vCPUs (AMD EPYC, Intel Xeon).", "r²SCAN+rVV10 single point on a slab, with a search for lower electronic states, 2 runs (115 to 126 atoms): 171 to 619 s each on 16 vCPUs (AMD EPYC, Intel Xeon).", "optB88-vdW single point on a slab, with a search for lower electronic states, 2 runs (115 to 126 atoms): 77 to 266 s each on 16 vCPUs (AMD EPYC, Intel Xeon).", "RPBE single point on a slab, with a search for lower electronic states, 2 runs (115 to 126 atoms): 43 to 90 s each on 16 vCPUs (AMD EPYC, Intel Xeon).", "rev-vdW-DF2 force constants of an adsorbate by finite differences in the DFT code, 2 runs (126 atoms): 961 to 967 s each on 16 vCPUs (AMD EPYC, Intel Xeon)."]}